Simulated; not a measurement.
{"formula": "Cs2Cr(NO3)5", "space_group": "P3_221", "property": "refractive index and optical absorption", "method": {"name": "r²SCAN+U by independent particles, moved to HSE06's gap, without excitons, local fields, phonons or spin–orbit coupling", "program": "dft", "known_error": "We have no test on magnets, and in our tests on 54 other crystals with direct gaps over 1.2 eV, it missed the refractive index measured below the gap by 3% on average."}, "notes": ["In a magnet one shift for all transitions is crude, and those within an ion's own shell, which colour many such crystals, are missing.", "The nitrate ion also absorbs light near 4.1 eV, by an excitation within the ion, which a band gap leaves out (in water at 303 nm: Holliman et al., 2017, Sci. Rep. 7, 11105).", "The onsets share the error of HSE06's gap. In our tests on 44 magnetic insulators of 3d metals, HSE06 missed the measured gap, mostly an edge of absorption, by 0.7 eV on average, and was usually too wide.", "The remaining notes are on the crystal's structure and ground state.", "In our tests on oxides, the gap in r²SCAN with a U missed measured ones by 0.5 eV on average, and was about as often too wide as too narrow.", "r²SCAN+U can choose the wrong magnetic order, or give one to a crystal that really has none."], "caution": "The crystal's structure or ground state is in some doubt; see the notes after the results.", "values": {"refractive_index_at_long_wavelengths": 1.63, "electronic_permittivity": 2.65, "refractive_index_at_589_nm": 1.65, "refractive_index_at_589_nm_by_polarisation": {"across c": 1.69, "along c": 1.59}, "birefringence_at_long_wavelengths": 0.094, "birefringence_at_589_nm": 0.101, "abbe_number": 34, "onset_of_direct_absorption_at_1_per_μm_eV": 4.98, "onset_above_band_gap_eV": 0.23, "onset_of_direct_absorption_at_10_per_μm_eV": 5.25, "direct_absorption_at_589_nm_per_μm": 0, "efficiency_of_an_ideal_solar_cell_0.5_μm_thick_by_direct_absorption_percent": 0.0}, "structure": {"cell": {"a": 11.135, "c": 10.034}, "sites": [["Cs", "3a", 0.2961, 0, "2/3"], ["Cs", "3b", 0.4625, 0, "1/6"], ["Cr", "3a", 0.6914, 0, "2/3"], ["N", "3a", 0.9114, 0, "2/3"], ["N", "6c", 0.0923, 0.7482, 0.057], ["N", "6c", 0.244, 0.6846, 0.4222], ["O", "3a", 0.0192, 0, "2/3"], ["O", "6c", 0.0313, 0.7019, 0.6349], ["O", "6c", 0.0886, 0.8921, 0.3976], ["O", "6c", 0.1101, 0.61, 0.4003], ["O", "6c", 0.1319, 0.771, 0.1821], ["O", "6c", 0.1881, 0.4865, 0.0906], ["O", "6c", 0.1829, 0.8063, 0.9729], ["O", "6c", 0.3053, 0.6208, 0.4399]], "relaxed_in": "r²SCAN+U (U = 1 eV on Cr)", "starting_structure": "a measured one from the Crystallography Open Database"}, "ground_state": {"method": "r²SCAN+U", "program": "dft", "energy_above_hull_meV_per_atom": 0, "magnetic_order": "ferromagnetic", "kind_of_order_is_decided_in_this_method": false}, "notes_on_the_results": {"notes": ["Every transition is moved up by 1.46 eV, which makes the least direct gap 4.78 eV, as in HSE06. The band gap in HSE06 is 4.75 eV, and without a phonon or the flip of a spin nothing is absorbed between the two.", "The transition across r²SCAN+U's least direct gap, at L, is forbidden or nearly so: its Kane energy 2|p|²/m is under 0.01 eV. The first transition at that point whose mean Kane energy is 1 eV or more lies 0.52 eV higher.", "Some polarisation reaches 1 per μm at 4.97 eV, and at 5.14 eV all of them do, a spread of 0.17 eV. By axis, it is first reached at 4.97 eV across c and 5.14 eV along c.", "Up to 12 eV, the mean ε₂, smoothed by 0.1 eV, has 5 peaks, of which the lowest in energy and the most prominent are 1.3 at 5.4 eV, 4.9 at 7.0 eV, 1.8 at 8.1 eV and 0.59 at 9.4 eV.", "The remaining notes are on the crystal's structure and ground state.", "The magnetic order is undecided, since the lowest states are too close to rank with confidence.", "The gap depends on the order: in r²SCAN+U and on the same k-points, another state, with opposed spins and no net moment, has a gap that is 0.06 eV wider."]}, "run_times": {"this_property": ["HSE06 single point with band energies (69 atoms, 9 k-points, bands at 2 k-points, spin-polarised): 5.2 min on 32 vCPUs (Intel Xeon).", "r²SCAN+U single point with independent-particle optics (69 atoms, 48 k-points, 461 bands, k·p interpolation between the k-points, spin-polarised): 8.8 min on 16 vCPUs (Intel Xeon).", "r²SCAN+U single point with independent-particle optics (69 atoms, 48 k-points, 1 k-point for the optics, 126 empty bands, spin-polarised): 3.1 min on 16 vCPUs (AMD EPYC).", "Together these used 5.9 vCPU-hours."]}}